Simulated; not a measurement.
{"formula": "Fe5GaGe2", "space_group": "I4/mmm", "property": "magnetic moments under pressure", "method": {"name": "r²SCAN, from cells of slightly less and more volume with the shape and atoms relaxed, at 0 K", "program": "dft", "known_error": "In our tests of r²SCAN on three strongly magnetic metals, the net moment's fall with pressure was within 12% of the measured one in two of them, but three times too small in YFe₂, and in 29 crystals whose d ln m/d ln V was 1 or more, another meta-GGA found no magnetic order in half, and typically differed by a factor of two in the rest."}, "notes": ["The remaining notes are on the crystal's structure and ground state.", "r²SCAN puts the magnetic metals Cr, Fe and Co too low in energy beside many of their compounds, so one that has been made can seem unstable, most of all where that element is among its competing phases.", "r²SCAN can give a metal moments that are too large, or that the real one lacks, and can choose the wrong order."], "caution": "The crystal's structure or ground state is in some doubt; see the notes after the results.", "values": {"log_moment_slope_with_log_volume": 0.71, "hydrostatic_bulk_modulus_GPa": 135}, "structure": {"cell": {"a": 5.24, "c": 7.494}, "sites": [["Fe", "2a", 0, 0, 0], ["Fe", "8f", 0.25, 0.25, 0.25], ["Ga", "2b", 0, 0, 0.5], ["Ge", "4c", 0, 0.5, 0]], "relaxed_in": "r²SCAN", "starting_structure": "a calculated one from the Alexandria database"}, "ground_state": {"method": "r²SCAN", "program": "dft", "energy_above_hull_meV_per_atom": 104, "magnetic_order": "ferromagnetic"}, "notes_on_the_results": {"notes": ["With 2% less and more volume (steps of 0.02 in ln V), and the shape and atoms relaxed, in the same magnetic order, the pressure changes by +2.82 and −2.57 GPa, which is a bulk modulus of 135 GPa. Each 1% of volume changes a by 0.34% and c by 0.31%.", "The integral of the spin density's size, which is 1.85 μB per atom, changes by −1.43% when squeezed and by +1.39% when stretched, so d ln m/d ln V is 0.71. The net moment changes by −0.193 and +0.190 μB per formula unit.", "The remaining notes are on the crystal's structure and ground state.", "The crystal's relaxation moved far from the starting structure."]}, "run_times": {"this_property": ["r²SCAN relaxation in a fixed cell, 7 runs (8 atoms, 10×10×10 k-mesh, spin-polarised, 1 step): 11 to 15 s each on 16 vCPUs (AMD EPYC), summing to 93 s."]}}